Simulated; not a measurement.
{"formula": "Co2Al5", "space_group": "P6_3/mmc", "property": "shifts of the vibrations at Γ with pressure", "method": {"name": "harmonic modes at Γ, from force constants by perturbation theory in r²SCAN, in cells with 2% less and more volume, with the shape and atoms relaxed", "program": "The DFT code, with our own scripts for the modes and their slopes", "known_error": "In our only test on a metal, Sb, the slope was nearly twice the measured one, while in 14 insulators without moments, half of 62 measured slopes, all under 10 cm⁻¹ per GPa, were met within 0.4."}, "notes": ["A Grüneisen parameter is −d ln ν/d ln V, and a slope is that times the frequency over the bulk modulus, both at zero pressure and 0 K.", "In our tests, two codes' Grüneisen parameters differed by up to 0.15 for lines above 170 cm⁻¹, and mostly by up to 0.4 for those from 90 to 150, and none under 90 was compared. For a line near 90 cm⁻¹ that pressure softens fast, they were −5.9 and −4.4.", "The k-points can move a metal's low modes far: in our tests a denser mesh raised one by half in one metal, and made a large imaginary one real in another."], "caution": "Some of these results are doubtful; see the notes after them.", "structure": {"cell": {"a": 7.613, "c": 7.52}, "sites": [["Co", "2c", "1/3", "2/3", 0.25], ["Co", "6h", 0.8731, 0.7462, 0.25], ["Al", "2a", 0, 0, 0], ["Al", "6h", 0.5318, 0.0636, 0.25], ["Al", "12k", 0.1938, 0.3876, 0.061]], "relaxed_in": "r²SCAN", "starting_structure": "a measured one from the Crystallography Open Database"}, "values": {"highest_mode_slope_cm-1_per_GPa": 4.4, "highest_mode_gruneisen_parameter": 1.29, "least_gruneisen_parameter_of_modes_from_50_cm-1": 0.77, "modes": [{"frequency_cm-1": 160, "symmetry": "B1u", "allowed_in": "neither Raman nor infrared", "gruneisen_parameter": 1.1, "slope_cm-1_per_GPa": 1.2, "kinetic_energy_and_motion": "Co 84%, Al 16%"}, {"frequency_cm-1": 160, "symmetry": "E2g", "allowed_in": "Raman", "gruneisen_parameter": 1.4, "slope_cm-1_per_GPa": 1.7, "kinetic_energy_and_motion": "Co 67%, Al 33%"}, {"frequency_cm-1": 160, "symmetry": "E2u", "allowed_in": "neither Raman nor infrared", "gruneisen_parameter": 1.4, "slope_cm-1_per_GPa": 1.6, "kinetic_energy_and_motion": "Al 96%"}, {"frequency_cm-1": 171, "symmetry": "E2g", "allowed_in": "Raman", "gruneisen_parameter": 1.2, "slope_cm-1_per_GPa": 1.5, "kinetic_energy_and_motion": "Co 75%, Al 25%"}, {"frequency_cm-1": 172, "symmetry": "E1g", "allowed_in": "Raman", "gruneisen_parameter": 1.17, "slope_cm-1_per_GPa": 1.4, "kinetic_energy_and_motion": "Al 99%"}, {"frequency_cm-1": 176, "symmetry": "A2g", "allowed_in": "neither Raman nor infrared", "gruneisen_parameter": 1.27, "slope_cm-1_per_GPa": 1.6, "kinetic_energy_and_motion": "Co 84%, Al 16%"}, {"frequency_cm-1": 178, "symmetry": "A2u", "allowed_in": "infrared", "gruneisen_parameter": 1.61, "slope_cm-1_per_GPa": 2.1, "kinetic_energy_and_motion": "Al 63%, Co 37%"}, {"frequency_cm-1": 180, "symmetry": "E1u", "allowed_in": "infrared", "gruneisen_parameter": 1.5, "slope_cm-1_per_GPa": 2.0, "kinetic_energy_and_motion": "Al 93%"}, {"frequency_cm-1": 184, "symmetry": "B1g", "allowed_in": "neither Raman nor infrared", "gruneisen_parameter": 1.28, "slope_cm-1_per_GPa": 1.7, "kinetic_energy_and_motion": "Al 94%"}, {"frequency_cm-1": 184, "symmetry": "E1g", "allowed_in": "Raman", "gruneisen_parameter": 1.55, "slope_cm-1_per_GPa": 2.1, "kinetic_energy_and_motion": "Co 58%, Al 42%"}, {"frequency_cm-1": 199, "symmetry": "B1g", "allowed_in": "neither Raman nor infrared", "gruneisen_parameter": 1.24, "slope_cm-1_per_GPa": 1.8, "kinetic_energy_and_motion": "Co 65%, Al 35%"}, {"frequency_cm-1": 201, "symmetry": "E2g", "allowed_in": "Raman", "gruneisen_parameter": 1.33, "slope_cm-1_per_GPa": 1.9, "kinetic_energy_and_motion": "Al 74%, Co 26%"}, {"frequency_cm-1": 202, "symmetry": "B2u", "allowed_in": "neither Raman nor infrared", "gruneisen_parameter": 1.48, "slope_cm-1_per_GPa": 2.1, "kinetic_energy_and_motion": "Co 60%, Al 40%"}, {"frequency_cm-1": 202, "symmetry": "E1u", "allowed_in": "infrared", "gruneisen_parameter": 1.57, "slope_cm-1_per_GPa": 2.3, "kinetic_energy_and_motion": "Co 95%"}, {"frequency_cm-1": 203, "symmetry": "E2u", "allowed_in": "neither Raman nor infrared", "gruneisen_parameter": 2.01, "slope_cm-1_per_GPa": 3.0, "kinetic_energy_and_motion": "Al 88%"}, {"frequency_cm-1": 204, "symmetry": "A2g", "allowed_in": "neither Raman nor infrared", "gruneisen_parameter": 1.06, "slope_cm-1_per_GPa": 1.6, "kinetic_energy_and_motion": "Al 92%"}, {"frequency_cm-1": 208, "symmetry": "A1g", "allowed_in": "Raman", "gruneisen_parameter": 1.55, "slope_cm-1_per_GPa": 2.3, "kinetic_energy_and_motion": "Al 100%"}, {"frequency_cm-1": 219, "symmetry": "A2u", "allowed_in": "infrared", "gruneisen_parameter": 0.77, "slope_cm-1_per_GPa": 1.2, "kinetic_energy_and_motion": "Co 66%, Al 34%"}, {"frequency_cm-1": 220, "symmetry": "E1u", "allowed_in": "infrared", "gruneisen_parameter": 0.98, "slope_cm-1_per_GPa": 1.6, "kinetic_energy_and_motion": "Co 84%, Al 16%"}, {"frequency_cm-1": 222, "symmetry": "B2g", "allowed_in": "neither Raman nor infrared", "gruneisen_parameter": 1.01, "slope_cm-1_per_GPa": 1.6, "kinetic_energy_and_motion": "Al 100%"}, {"frequency_cm-1": 226, "symmetry": "E1g", "allowed_in": "Raman", "gruneisen_parameter": 2.01, "slope_cm-1_per_GPa": 3.3, "kinetic_energy_and_motion": "Al 61%, Co 39%"}, {"frequency_cm-1": 228, "symmetry": "E2u", "allowed_in": "neither Raman nor infrared", "gruneisen_parameter": 1.88, "slope_cm-1_per_GPa": 3.1, "kinetic_energy_and_motion": "Co 77%, Al 23%"}, {"frequency_cm-1": 232, "symmetry": "E2g", "allowed_in": "Raman", "gruneisen_parameter": 1.21, "slope_cm-1_per_GPa": 2.0, "kinetic_energy_and_motion": "Co 81%, Al 19%"}, {"frequency_cm-1": 235, "symmetry": "A1g", "allowed_in": "Raman", "gruneisen_parameter": 1.83, "slope_cm-1_per_GPa": 3.1, "kinetic_energy_and_motion": "Co 98%"}, {"frequency_cm-1": 242, "symmetry": "E1u", "allowed_in": "infrared", "gruneisen_parameter": 1.32, "slope_cm-1_per_GPa": 2.3, "kinetic_energy_and_motion": "Al 73%, Co 27%"}, {"frequency_cm-1": 244, "symmetry": "B2u", "allowed_in": "neither Raman nor infrared", "gruneisen_parameter": 1.63, "slope_cm-1_per_GPa": 2.9, "kinetic_energy_and_motion": "Al 79%, Co 21%"}, {"frequency_cm-1": 246, "symmetry": "B1g", "allowed_in": "neither Raman nor infrared", "gruneisen_parameter": 1.81, "slope_cm-1_per_GPa": 3.2, "kinetic_energy_and_motion": "Al 75%, Co 25%"}, {"frequency_cm-1": 249, "symmetry": "E2g", "allowed_in": "Raman", "gruneisen_parameter": 1.36, "slope_cm-1_per_GPa": 2.5, "kinetic_energy_and_motion": "Al 79%, Co 21%"}, {"frequency_cm-1": 251, "symmetry": "B1g", "allowed_in": "neither Raman nor infrared", "gruneisen_parameter": 1.45, "slope_cm-1_per_GPa": 2.6, "kinetic_energy_and_motion": "Co 87%"}, {"frequency_cm-1": 264, "symmetry": "E2u", "allowed_in": "neither Raman nor infrared", "gruneisen_parameter": 1.15, "slope_cm-1_per_GPa": 2.2, "kinetic_energy_and_motion": "Al 93%"}, {"frequency_cm-1": 280, "symmetry": "B2u", "allowed_in": "neither Raman nor infrared", "gruneisen_parameter": 1.95, "slope_cm-1_per_GPa": 4.0, "kinetic_energy_and_motion": "Al 88%"}, {"frequency_cm-1": 287, "symmetry": "A2u", "allowed_in": "infrared", "gruneisen_parameter": 1.64, "slope_cm-1_per_GPa": 3.4, "kinetic_energy_and_motion": "Al 92%"}, {"frequency_cm-1": 291, "symmetry": "A1g", "allowed_in": "Raman", "gruneisen_parameter": 1.62, "slope_cm-1_per_GPa": 3.4, "kinetic_energy_and_motion": "Al 98%"}, {"frequency_cm-1": 298, "symmetry": "B1u", "allowed_in": "neither Raman nor infrared", "gruneisen_parameter": 1.36, "slope_cm-1_per_GPa": 2.9, "kinetic_energy_and_motion": "Al 88%"}, {"frequency_cm-1": 300, "symmetry": "E1u", "allowed_in": "infrared", "gruneisen_parameter": 1.31, "slope_cm-1_per_GPa": 2.8, "kinetic_energy_and_motion": "Al 88%"}, {"frequency_cm-1": 319, "symmetry": "A2u", "allowed_in": "infrared", "gruneisen_parameter": 2.25, "slope_cm-1_per_GPa": 5.2, "kinetic_energy_and_motion": "Al 82%, Co 18%"}, {"frequency_cm-1": 324, "symmetry": "E2u", "allowed_in": "neither Raman nor infrared", "gruneisen_parameter": 1.43, "slope_cm-1_per_GPa": 3.4, "kinetic_energy_and_motion": "Al 100%"}, {"frequency_cm-1": 328, "symmetry": "E1g", "allowed_in": "Raman", "gruneisen_parameter": 1.43, "slope_cm-1_per_GPa": 3.4, "kinetic_energy_and_motion": "Al 99%"}, {"frequency_cm-1": 329, "symmetry": "E2g", "allowed_in": "Raman", "gruneisen_parameter": 1.37, "slope_cm-1_per_GPa": 3.2, "kinetic_energy_and_motion": "Al 96%"}, {"frequency_cm-1": 331, "symmetry": "B2u", "allowed_in": "neither Raman nor infrared", "gruneisen_parameter": 1.75, "slope_cm-1_per_GPa": 4.2, "kinetic_energy_and_motion": "Al 95%"}, {"frequency_cm-1": 340, "symmetry": "A1u", "allowed_in": "neither Raman nor infrared", "gruneisen_parameter": 1.32, "slope_cm-1_per_GPa": 3.2, "kinetic_energy_and_motion": "Al 100%"}, {"frequency_cm-1": 349, "symmetry": "E1u", "allowed_in": "infrared", "gruneisen_parameter": 1.56, "slope_cm-1_per_GPa": 3.9, "kinetic_energy_and_motion": "Al 84%, Co 16%"}, {"frequency_cm-1": 369, "symmetry": "E2g", "allowed_in": "Raman", "gruneisen_parameter": 1.53, "slope_cm-1_per_GPa": 4.1, "kinetic_energy_and_motion": "Al 82%, Co 18%"}, {"frequency_cm-1": 371, "symmetry": "A2g", "allowed_in": "neither Raman nor infrared", "gruneisen_parameter": 1.38, "slope_cm-1_per_GPa": 3.7, "kinetic_energy_and_motion": "Al 93%"}, {"frequency_cm-1": 372, "symmetry": "E1g", "allowed_in": "Raman", "gruneisen_parameter": 1.48, "slope_cm-1_per_GPa": 4.0, "kinetic_energy_and_motion": "Al 99%"}, {"frequency_cm-1": 384, "symmetry": "E1u", "allowed_in": "infrared", "gruneisen_parameter": 1.48, "slope_cm-1_per_GPa": 4.1, "kinetic_energy_and_motion": "Al 92%"}, {"frequency_cm-1": 393, "symmetry": "A2u", "allowed_in": "infrared", "gruneisen_parameter": 1.65, "slope_cm-1_per_GPa": 4.7, "kinetic_energy_and_motion": "Al 76%, Co 24%"}, {"frequency_cm-1": 397, "symmetry": "B2u", "allowed_in": "neither Raman nor infrared", "gruneisen_parameter": 1.35, "slope_cm-1_per_GPa": 3.9, "kinetic_energy_and_motion": "Al 98%"}, {"frequency_cm-1": 398, "symmetry": "B1u", "allowed_in": "neither Raman nor infrared", "gruneisen_parameter": 1.41, "slope_cm-1_per_GPa": 4.1, "kinetic_energy_and_motion": "Al 96%"}, {"frequency_cm-1": 419, "symmetry": "B1g", "allowed_in": "neither Raman nor infrared", "gruneisen_parameter": 1.62, "slope_cm-1_per_GPa": 4.9, "kinetic_energy_and_motion": "Al 82%, Co 18%"}, {"frequency_cm-1": 427, "symmetry": "A1g", "allowed_in": "Raman", "gruneisen_parameter": 1.4, "slope_cm-1_per_GPa": 4.3, "kinetic_energy_and_motion": "Al 100%"}, {"frequency_cm-1": 430, "symmetry": "E2g", "allowed_in": "Raman", "gruneisen_parameter": 1.46, "slope_cm-1_per_GPa": 4.5, "kinetic_energy_and_motion": "Al 90%"}, {"frequency_cm-1": 449, "symmetry": "E2u", "allowed_in": "neither Raman nor infrared", "gruneisen_parameter": 1.31, "slope_cm-1_per_GPa": 4.3, "kinetic_energy_and_motion": "Al 100%"}, {"frequency_cm-1": 469, "symmetry": "E1u", "allowed_in": "infrared", "gruneisen_parameter": 1.29, "slope_cm-1_per_GPa": 4.4, "kinetic_energy_and_motion": "Al 95%"}], "bulk_modulus_GPa": 138, "percent_change_of_axes_for_1_percent_of_volume": {"a": 0.34, "c": 0.32}}, "ground_state": {"method": "r²SCAN", "program": "dft", "energy_above_hull_meV_per_atom": 0, "magnetic_order": "none"}, "notes_on_the_results": {"notes": ["If it's really a metal, free electrons largely hide the infrared lines.", "A separate calculation of its harmonic spectrum, by frozen waves, found no imaginary mode at its own wavevectors."]}, "run_times": {"this_property": ["r²SCAN relaxation in a fixed cell, 5 runs (28 atoms, 7×7×7 k-mesh): from 21 s (2 steps) to 31 s (4 steps) on 16 vCPUs (AMD EPYC), summing to 2.2 min.", "r²SCAN DFPT Γ-point phonons with their ground state, 3 runs (28 atoms, 7×7×7 k-mesh): 64 to 71 min each on 16 vCPUs (AMD EPYC), summing to 3.4 h.", "Together these used 54 vCPU-hours."]}}